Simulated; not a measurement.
{"formula": "Zr5Sn3", "space_group": "P6_3/mcm", "property": "surface energy and work function", "of": {"face": "(0 0 0 1)", "termination": "half a plane of Zr, with Zr3Sn3 at 1.45 Å beneath it as cut"}, "method": {"name": "r²SCAN on a slab", "program": "dft", "known_error": "In our r²SCAN tests, work functions were 0.2 eV too low on average and up to 0.7 (37 faces of 16 crystals), and five elements' mean surface energies within 21% of measurement; compounds' are untested."}, "notes": ["The surface stress is rough: in our test on one face of a metal, it went from 0.8 to 1.9 N/m with the mesh and the thickness.", "The cut leaves half of one plane on each side, and a face that ends in a whole plane can have very different values.", "The cut breaks 22.3 Zr–Zr (2.90 to 3.59 Å), 19.1 Zr–Sn (3.00 to 3.14 Å) and 4.8 Sn–Sn (3.44 Å) bonds per nm², for the two new faces together.", "The slab is bare and stoichiometric. A learned potential (PET-OMat) chose its cut and starting positions, from which r²SCAN relaxed it. A reconstruction may have been missed, and no other thickness was tried.", "The values leave out spin–orbit coupling."], "structure": {"cell": {"a": 8.521, "c": 5.795}, "sites": [["Zr", "4d", "1/3", "2/3", 0], ["Zr", "6g", 0.2484, 0, 0.25], ["Sn", "6g", 0.6089, 0, 0.25]], "relaxed_in": "r²SCAN", "starting_structure": "a calculated one from the Materials Project", "slab": {"atoms": 32, "thickness_A": 11.6, "surface_cell": {"a": 8.52, "b": 8.52, "gamma": 120.0}}}, "values": {"surface_energy_J_per_m2": 1.58, "work_function_eV": 3.26, "tensile_surface_stress_averaged_over_directions_N_per_m": 1.8, "outer_atoms_move_out_from_slab_middle_A": {"Zr": -0.13}}, "ground_state": {"method": "r²SCAN", "program": "dft", "energy_above_hull_meV_per_atom": 0, "magnetic_order": "none"}, "notes_on_the_results": {"notes": ["Another cut of this face gives 1.61 J/m², as the mean of its two sides."]}, "run_times": {"this_property": ["The learned potential PET-OMat, first guess at the structure, which DFT may not use (16 atoms): 9 s on 4 vCPUs (AMD EPYC).", "The learned potential PET-OMat, screening and relaxations of candidate slabs, 3 runs (at most 112 atoms): from 44 s (1 face) to 3.5 min (11 faces) on 16 vCPUs (Intel Xeon), summing to 5.1 min.", "r²SCAN relaxation in a fixed cell, 5 runs (cell with vacuum): from 28 s (32 atoms, 25 k-points, 7 steps) to 4.0 min (48 atoms, 20 k-points, 6 steps) on 16 vCPUs, summing to 8.0 min.", "r²SCAN single point, 8 runs: from 17 s (16 atoms, 588 k-points) to 2.5 min (48 atoms, 42 k-points, cell with vacuum) on 16 vCPUs (AMD EPYC), summing to 7.2 min.", "Together these used 5.4 vCPU-hours.", "These runs were for 5 cuts of its faces together."]}}